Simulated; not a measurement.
{"formula": "FeCoP", "space_group": "P-62m", "property": "relaxed structure and formation energy", "method": {"name": "r²SCAN", "program": "dft", "known_error": "On magnetic metals in our tests, it missed measured formation enthalpies by 0.08 eV per atom and volumes by 2% on average. Its competing phases and elements may have used any of our builds. Put on one zero, their energies agreed within 0.13 meV per atom in nine of ten, but about one magnetic run in fifty ended in another state."}, "notes": ["A learned potential took the relaxation's first steps, and DFT finished it. No distortion of lower symmetry was looked for, except any that an order of spins or orbitals brings, so the crystal may be unstable against one.", "The hull is built from a list of measured and predicted phases of these elements, in the same method. Most of those were relaxed by a learned potential and then loosely by DFT, which in a few left the potential's cell as it was.", "In our tests the cohesive energies of 22 transition metals missed by 0.4 eV per atom on average, and a compound carries its elements' errors in proportion.", "The states at the Fermi level are averaged over about 0.1 eV.", "A label such as P1 counts that element's sites, in the structure's order.", "r²SCAN puts the magnetic metals Cr, Fe and Co too low in energy beside many of their compounds, so one that has been made can seem unstable, most of all where that element is among its competing phases. In our tests, the formation energies of CoSb, Co₂P, Zr₂Co, HfCo₂, FeGe, FeSi and Cr₃Si lay about 0.1 to 0.2 eV per atom above measured ones, but those of Pt's alloys with Cr or Fe (CrPt₃, FePt, FePt₃ and Fe₃Pt) lay about as far below.", "r²SCAN can give a metal moments that are too large, or that the real one lacks, and can choose the wrong order."], "values": {"formation_energy_eV_per_atom": -0.305, "energy_above_hull_meV_per_atom": 126, "cohesive_energy_eV_per_atom": 4.56, "band_gap_eV": 0.0, "states_at_fermi_level_per_eV_per_atom": 0.15, "unenhanced_sommerfeld_coefficient_mJ_per_K2_per_mol_of_atoms": 0.36, "density_g_per_cm3": 7.55, "volume_Å3_per_atom": 10.69, "magnetic_order": "ferromagnetic", "kind_of_order_is_decided_in_this_method": true, "net_moment_μB_per_formula_unit": 2.08, "dimensions_of_bonding": 3, "is_polar": false, "nearest_neighbours_Å": {"Fe–P": 2.14, "Co–P": 2.29}, "neighbours": {"Fe": "4 P (2 at 2.14 and 2 at 2.26 Å), 2 Fe at 2.53 Å and 6 Co (2 at 2.59 and 4 at 2.64 Å) [FeP₄ tetrahedron, angles 99 to 115°]", "Co": "5 P (1 at 2.29 and 4 at 2.44 Å) and 6 Fe (2 at 2.59 and 4 at 2.64 Å)", "P1": "6 Fe at 2.26 Å and 3 Co at 2.29 Å [PFe₆Co₃ tricapped trigonal prism]", "P2": "3 Fe at 2.14 Å and 6 Co at 2.44 Å"}, "shortest_distances_of_other_pairs_Å": {"Co–Co": 3.0}, "lowest_mixture_of_other_formulas": [{"formula": "Fe3CoP2", "space_group": "Pmc2_1", "share_of_atoms": 0.667, "formation_energy_eV_per_atom": -0.375, "structure_is_from": "our own calculations"}, {"formula": "Co2P", "space_group": "Fm-3m", "share_of_atoms": 0.333, "formation_energy_eV_per_atom": -0.455, "structure_is_by_analogy": true}], "energy_above_that_mixture_meV_per_atom": 96}, "structure": {"cell": {"a": 5.68, "c": 3.444}, "sites": [["Fe", "3f", 0.2573, 0, 0], ["Co", "3g", 0.5976, 0, 0.5], ["P", "1b", 0, 0, 0.5], ["P", "2c", "1/3", "2/3", 0]], "relaxed_in": "r²SCAN", "before_relaxation": {"source": "a calculated one from the Open Quantum Materials Database", "space_group": "P-62m", "cell": {"a": 5.707, "c": 3.444}, "sites": [["Fe", "3f", 0.2584, 0, 0], ["Co", "3g", 0.5982, 0, 0.5], ["P", "1b", 0, 0, 0.5], ["P", "2c", "1/3", "2/3", 0]]}}, "notes_on_the_results": {"notes": ["Through its 4 P, Fe shares edges with 2 Fe and 6 Co, and corners with 10 Fe (Fe–P–Fe 99 to 142°) and 6 Co. Through its 5 P, Co shares edges with 6 Fe and 6 Co, and corners with 6 Fe and 10 Co (Co–P–Co 120 to 138°).", "The formation energy is relative to ferromagnetic bcc Fe, ferromagnetic fcc Co (lower in r²SCAN than its usual form) and black P (measured enthalpies usually start from red P or else from white P, which lies higher).", "The crystal lies 126 meV per atom above another structure of this formula, one from the Materials Project in space group Pnma. That structure has a formation energy of −0.432 eV per atom and 10.8 Å³ per atom, and is listed with 12 atoms in its primitive cell. On its own mesh of k-points, that structure's gap is zero in r²SCAN (a full calculation may find another magnetic order, and a gap that differs by about 1 eV). The Materials Project or the COD lists a sample in that space group.", "The Co₂P in the mixture lies 50 meV per atom below a measured form, which is in space group Pnma (COD 9009202).", "Its electrons could fill whole bands, but these overlap the next by at least 1.48 eV."]}, "run_times": {"relaxation_and_ground_state": ["The learned potential PET-OMat, first guess at the structure, which DFT may not use (9 atoms): 12 s on 4 vCPUs (Intel Xeon).", "r²SCAN single point, 14 runs: from 12 s (9 atoms, 360 k-points, light settings) to 46 s (9 atoms, 360 k-points, spin-polarised, light settings) on 4 vCPUs (AMD EPYC), summing to 6.4 min.", "r²SCAN single point, 6 runs (18 atoms, spin-polarised): from 9 s (180 k-points, light settings) to 37 s (448 k-points) on 16 vCPUs (AMD EPYC), summing to 2.4 min.", "r²SCAN relaxation, 3 runs (spin-polarised): from 11 s (9 atoms, 539 k-points, 6 steps) to 2.1 min (18 atoms, 210 k-points, 7 steps) on 16 vCPUs, summing to 2.7 min.", "r²SCAN single point with band energies (9 atoms, 1,134 k-points, bands at 204 k-points, spin-polarised): 20 s on 16 vCPUs (AMD EPYC).", "Together these used 1.9 vCPU-hours."]}}